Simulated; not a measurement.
{"formula": "Rb2ReH9", "space_group": "P-62m", "property": "spin–orbit splittings at the band edges", "method": {"name": "r²SCAN with spin–orbit coupling", "program": "dft", "known_error": "In our tests on 11 semiconductors with no atom heavier than tellurium, r²SCAN's split-off energies were typically 5% under the measured ones (in Carrier and Wei, arXiv:cond-mat/0403409), while its gaps are usually too narrow, and its spin splittings have had only one test against measurement (Sakano et al., arXiv:1205.3005)."}, "notes": ["The bands, and so the gap, were made self-consistent with spin–orbit coupling, with no atom moved.", "Coordinates of k are in the reciprocal axes of the conventional cell.", "The remaining notes are on the crystal's structure and ground state.", "The gap in r²SCAN is typically 20 to 30% too narrow, by our tests.", "With spin–orbit coupling a gap in r²SCAN is usually too narrow, so it needn't be nearer the real one than the gap without."], "structure": {"cell": {"a": 9.926, "c": 5.744}, "sites": [["Rb", "3f", 0.4094, 0, 0], ["Rb", "3g", 0.7378, 0, 0.5], ["Re", "1a", 0, 0, 0], ["Re", "2d", "1/3", "2/3", 0.5], ["H", "3f", 0.8313, 0, 0], ["H", "6i", 0.1216, 0, 0.2071], ["H", "6k", 0.1498, 0.519, 0.5], ["H", "12l", 0.2291, 0.6924, 0.2873]], "relaxed_in": "r²SCAN", "starting_structure": "a guess, made by putting other elements into another crystal's structure, and relaxing or resizing it with learned potentials"}, "values": {"r²SCAN_gap_without_the_coupling_eV": 5.55, "r²SCAN_gap_with_the_coupling_eV": 5.45, "valence_top_at": "near k = (0.17, 0, 0.5)", "conduction_bottom_at": "Γ", "valence_spin_splitting_meV": 1, "conduction_spin_splitting_meV": 0, "conduction_spin_splitting_coefficient_α_eV_Å": "under 0.05"}, "ground_state": {"method": "r²SCAN", "program": "dft", "energy_above_hull_meV_per_atom": 0, "magnetic_order": "none"}, "notes_on_the_results": {"notes": ["Without the coupling, the valence edge at L has three levels within 62 meV. With it, the second pair of levels there lies 61 meV lower than the first, and the third 163 meV lower. The closest fit to one threefold level has a split-off energy of 125 meV. That doesn't count as a value, since without the coupling another level lies only 116 meV beyond them, and may be among those pairs.", "Without the coupling, the conduction edge isn't a threefold level that lies clear of the other bands, so it gets no split-off energy.", "Spins at the valence edge: the band's two branches lie 1.0 meV apart. The edge lies 0.122 Å⁻¹ from A, where time reversal makes them meet, and 1.6 meV higher than the band there. That is more than the splitting, so the edge has been moved by something else, and no linear coefficient describes it.", "Spins at the conduction edge: the band's two branches lie within 1 meV of each other. Near Γ they have no splitting that is linear in k, or one with a coefficient under 0.05 eV Å."]}, "run_times": {"this_property": ["r²SCAN+SOC single point with band energies (36 atoms, 36 k-points, with a search for the band edges over many further k-points): 2.3 min on 16 vCPUs (Intel Xeon)."]}}